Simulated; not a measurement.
{"formula": "CoPdPtAu", "space_group": "P4mm", "property": "Bader charges", "method": {"name": "r²SCAN, with Bader's analysis of the density", "program": "our DFT code", "known_error": "In our tests on over 100 crystals, our DFT code's and VASP's mean charges of an element differed by 0.01 e in the median, and by about 0.3 e at most, in perchlorates, where our DFT code's match a calculation with all the electrons."}, "notes": ["A Bader charge is not an oxidation state: in a salt it's usually smaller, and in an alloy it also counts how the atoms share the space.", "Our own script averages the atoms' charges, and gives any maximum of the density on a bond between two like atoms of a non-metal or metalloid to those atoms.", "Electrons between the atoms, as in an electride, count as an atom's unless the density has a maximum there.", "The values leave out spin–orbit coupling.", "The remaining notes are on the crystal's structure and ground state.", "r²SCAN puts the magnetic metals Cr, Fe and Co too low in energy beside many of their compounds, so one that has been made can seem unstable, most of all where that element is among its competing phases.", "r²SCAN can give a metal moments that are too large, or that the real one lacks, and can choose the wrong order."], "caution": "The crystal's structure or ground state is in some doubt; see the notes after the results.", "values": {"mean_charges_e": {"Co": 0.61, "Pd": -0.19, "Pt": -0.36, "Au": -0.07}, "mean_basin_volumes_Å3": {"Co": 10.1, "Pd": 15.4, "Pt": 16.9, "Au": 17.0}}, "structure": {"cell": {"a": 2.789, "c": 7.648}, "sites": [["Co", "1a", 0, 0, 0], ["Pd", "1b", 0.5, 0.5, 0.2235], ["Pt", "1b", 0.5, 0.5, 0.781], ["Au", "1a", 0, 0, 0.4978]], "relaxed_in": "r²SCAN", "starting_structure": "a calculated one from the Alexandria database"}, "ground_state": {"method": "r²SCAN", "program": "our DFT code", "energy_above_hull_meV_per_atom": 73, "magnetic_order": "antiferromagnetic", "kind_of_order_is_decided_in_this_method": false}, "notes_on_the_results": {"notes": ["The remaining notes are on the crystal's structure and ground state.", "The magnetic order is undecided, since the lowest states are too close to rank with confidence.", "Against the structure on which the magnetic orders were first compared, the lowest one's relaxation strains the crystal by up to 1.8%."]}, "run_times": {"this_property": ["Our DFT code, r²SCAN single point with Bader charges (8 atoms, 1,734 k-points, spin-polarised): 73 s on 16 vCPUs (Intel Xeon)."]}}